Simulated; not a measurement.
{"formula": "Ca6As2N", "space_group": "P2_1/c", "property": "magnetic ground state among collinear orders", "method": {"name": "r²SCAN+rVV10", "program": "dft", "known_error": "On metals with no moment on V to Ni or in an f shell in our tests, it told rightly whether a magnet has a net moment or is an antiferromagnet in 4 of 7, gave moments to 7 of 18 that have no magnetic order, and made weak magnets' moments several times too large. Its competing phases and elements may have used any of our builds. Put on one zero, their energies agreed within 0.13 meV per atom in nine of ten, but about one magnetic run in fifty ended in another state."}, "notes": ["The moments are spins alone, and a site's is that within a sphere whose radius is about 0.4 of its atom's shortest bond.", "A label such as Ca1 counts that element's sites, in the structure's order.", "The polarisation is averaged over about 0.1 eV.", "r²SCAN+rVV10 can give a metal moments that are too large, or that the real one lacks, and can choose the wrong order."], "caution": "Some of these results are doubtful; see the notes after them.", "values": {"magnetic_order": "ferromagnetic", "kind_of_order_is_decided_in_this_method": false, "net_moment_μB_per_formula_unit": 1.0, "magnetisation_T": 0.05, "site_moments_μB": {"Ca1": 0.03, "Ca2": 0.03}, "spin_polarisation_at_fermi_level_percent": 99, "whole_band_gap_of_the_insulating_spin_eV": 0.57, "list_of_orders": [{"order": "parallel spins", "energy_meV_per_magnetic_atom": 0}, {"order": "parallel spins with another filling of the orbitals", "energy_meV_per_magnetic_atom": 11.6}, {"order": "no moments", "energy_meV_per_magnetic_atom": 30}]}, "structure": {"cell": {"a": 6.586, "b": 7.704, "c": 11.216, "beta": 124.49}, "sites": [["Ca", "4e", 0.1318, 0.0335, 0.2448], ["Ca", "4e", 0.2084, 0.7137, 0.054], ["Ca", "4e", 0.3623, 0.1569, 0.0559], ["As", "4e", 0.2919, 0.1069, 0.7438], ["N", "2a", 0, 0, 0]], "relaxed_in": "r²SCAN+rVV10", "starting_structure": "a calculated one from the Alexandria database"}, "ground_state": {"method": "r²SCAN+rVV10", "program": "dft", "energy_above_hull_meV_per_atom": 73}, "notes_on_the_results": {"notes": ["By their coarse meshes of k-points, the list's energies can be several meV off.", "The magnetic order is undecided, since a rougher run with opposed spins, which are slight within the atomic spheres, ended near or below parallel spins and wasn't followed up. The values are for the lowest of the other states.", "No state is clearly lower than this one, of those found from nine collinear starts. The list's distances and energies, per Ca or As atom, are from rougher runs with fewer k-points, on the structure relaxed from parallel spins. With the two compared states relaxed and with the full k-points, the best other state lies 27 meV per Ca or As atom higher. Most of the moment lies outside the spheres of the atoms that count as magnetic, so these energies aren't couplings between those atoms' spins. The list leaves out further states, from +11.6 up. One rougher run, whose opposed spins are slight within the atomic spheres, ended 0.9 meV per Ca or As atom above parallel spins, and isn't counted among the other states. So parallel spins may lead by less or not at all.", "It is a half-metal, with its gap in the minority spin.", "The ground state's bands, in r²SCAN+rVV10, touch or overlap only slightly, and that functional can close a real gap."]}}